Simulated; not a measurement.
{"material": "amorphous In₄₅Zn₃₂Ge₂₃ oxide", "nominal_atomic_percent": {"Ge": 9.37, "In": 18.33, "O": 59.27, "Zn": 13.03}, "how_its_cells_were_made": "The learned potential PET-MAD-S 1.6 cooled 6 melts of about 98 atoms (starting temperature 3500 to 4200 K) at 78 to 240 K/ps, with its pressure corrected to DFT's, to 45% of their starting temperature, and then to 300 K in a few ps. VASP, in r²SCAN+rVV10 without spin, then relaxed each glass's atoms and volume at 0 K. Springs kept the hot anions from pairing. So fast a quench leaves more disorder than a real glass has, and the composition may really crystallise or unmix.", "cells": 6, "density": {"method": "The volume that VASP's r²SCAN+rVV10 gave after the learned potential's quench.", "known_error": "It was 4% from the measured density (root mean square) in 45 oxide glasses and dense films.", "g_per_cm3": 5.89}, "thermal_conductivity": {"method": "Calculated by the harmonic theory of Allen and Feldman, in r²SCAN+rVV10 without spin, by our plane-wave PAW DFT code. That relaxed each cell's atoms again at its volume, to 0.003 eV/Å, and found its force constants by perturbation theory, at 500 eV and Γ. They were interpolated to 4×4×4 wavevectors, with the long-ranged forces of the Born charges. A mode's diffusivity sums its couplings to the others by the heat flux, and we gave that sum's delta function a Gaussian's standard deviation of 0.96 to 1.1 meV, which is four spacings of the lower half of the modes. The modes have Bose–Einstein statistics, and the structure is frozen at every temperature. Anharmonicity, the long free paths of sound waves, any electrons' heat and a film's interfaces are left out.", "known_error": "It usually reads low, and it failed its check on films. For about 55 bulk oxide glasses at room temperature, it gave a median 0.8 of the measured value, and 0.65 to 1.1 for eight in ten. About a quarter of those were measured as diffusivities, which we multiplied by our own heat capacities. For 19 oxide and nitride films the median was 0.8 too, but that range was 0.5 to 1.6, and it predicted the changes between one laboratory's films no better than assuming none. In–Zn and In–Ga–Zn oxides read 0.45 to 0.75, and no oxide of Hf or Zr could be checked. Other temperatures are nearly unchecked, and the cold values can be much lower still, as Si₃N₄'s was at 100 K.", "numerical_tests": "In tests on three to fourteen oxide cells each, other k-points, a higher cutoff or HSE06 moved the value at 300 K by under 2%. Twice the atoms moved Al₂O₃'s by 2%, and SiO₂'s by −1 ± 8%. VASP's force constants, with our own sum, agreed within 3% in two cells.", "at_300_k_w_per_m_k": 0.708, "its_standard_error_over_the_cells": 0.004, "by_cell_at_300_k_w_per_m_k": {"1": 0.716, "2": 0.703, "3": 0.702, "4": 0.697, "5": 0.713, "6": 0.719}, "thermal_diffusivity_at_300_k_mm2_per_s": 0.286, "by_temperature_w_per_m_k": {"100 K": 0.424, "150 K": 0.543, "200 K": 0.621, "250 K": 0.673, "300 K": 0.708, "400 K": 0.752, "500 K": 0.775, "600 K": 0.789}}, "minimum_thermal_conductivity": {"method": "Cahill and Pohl's formula, for comparison, with the speeds of sound from Voigt's averages of VASP's r²SCAN+rVV10 elastic constants. For those a learned potential proposed how the ions follow a strain.", "known_error": "For about 75 oxides and nitrides, the value at 300 K was a median 1.0 times the measured one, and 0.7 to 1.6 for eight in ten. Such cells' Young's moduli average about a fifth under the measured ones, so the speeds are probably a tenth low.", "longitudinal_and_transverse_speeds_km_per_s": [4.81, 2.43], "at_300_k_w_per_m_k": 0.88, "at_high_temperature_w_per_m_k": 0.98}, "thermodynamics": {"method": "Our harmonic sums over the same r²SCAN+rVV10 modes of our DFT code, at constant volume.", "known_error": "They weren't checked against measurements. They leave out anharmonicity, expansion, the glass transition and the configurational entropy.", "heat_capacity_j_per_g_k": {"100 K": 0.194, "150 K": 0.277, "200 K": 0.34, "250 K": 0.386, "300 K": 0.421, "400 K": 0.464, "500 K": 0.489, "600 K": 0.504}, "vibrational_entropy_at_300_k_j_per_k_and_mole_of_atoms": 21.9, "zero_point_energy_mev_per_atom": 64.4}, "vibrations": {"method": "Our sums over the same harmonic r²SCAN+rVV10 modes and Allen–Feldman diffusivities of our DFT code, with the cells pooled. A participation ratio is 1 where all atoms share a mode's energy equally.", "known_error": "They weren't checked against measurements. In four cells of various glasses, VASP's wavenumbers agreed within about 5 cm⁻¹ (root mean square). So small a cell describes the lowest band poorly, and overstates a localised mode's participation ratio.", "columns": ["per cent of the modes", "their mean diffusivity in mm²/s", "per cent of the conductivity at 300 K", "their mean participation ratio at Γ", "per cent of the infrared intensity at Γ, by the Born charges of every cell"], "by_wavenumber_per_cm": {"0 to 50": [2.0, 0.787, 7.0, 0.18, 0.2], "50 to 100": [9.7, 0.45, 19.6, 0.3, 1.1], "100 to 150": [12.3, 0.379, 20.4, 0.34, 2.2], "150 to 200": [10.0, 0.334, 14.3, 0.39, 4.7], "200 to 250": [8.8, 0.267, 9.7, 0.41, 5.4], "250 to 300": [7.5, 0.198, 5.8, 0.37, 6.3], "300 to 350": [6.4, 0.18, 4.3, 0.3, 7.1], "350 to 400": [5.8, 0.2, 4.0, 0.26, 11.0], "400 to 450": [5.6, 0.202, 3.7, 0.23, 12.6], "450 to 500": [5.7, 0.216, 3.7, 0.23, 11.9], "500 to 550": [5.7, 0.191, 3.0, 0.21, 8.0], "550 to 600": [4.5, 0.158, 1.8, 0.15, 4.4], "600 to 650": [3.7, 0.11, 0.9, 0.1, 4.5], "650 to 700": [2.7, 0.075, 0.4, 0.08, 4.8], "700 to 750": [3.3, 0.126, 0.8, 0.11, 6.8], "750 to 800": [3.2, 0.09, 0.5, 0.08, 5.0], "800 to 850": [2.2, 0.06, 0.2, 0.05, 2.9], "850 to 900": [0.8, 0.016, 0.0, 0.02, 1.1], "900 to 950": [0.1, 0.007, 0.0, 0.01, 0.1]}}, "dielectric_response": {"method": "Perturbation theory in r²SCAN+rVV10 by our DFT code, on a shifted 2×2×2 mesh, with the ions' part from the harmonic modes at Γ. One soft mode can dominate that part in a cell, so these are medians over every cell.", "known_error": "These weren't themselves checked against measurements. In 356 oxide cells both constants were a median 2% above those of a method in VASP, whose static constant erred by about 25% against measured oxides. That one was 1.6 to 1.8 times too high for five of nine films with much La or Zr, and only 0.4 to 0.6 of the four highest measured constants, those of Nb₂O₅, SrTa₂O₆, LaLuO₃ and a bismuth borate.", "electronic_dielectric_constant": 4.0, "static_dielectric_constant": 13.1, "mean_born_charges_e": {"Ge": 3.35, "In": 3.24, "O": -2.01, "Zn": 2.15}}, "notes_on_the_results": {"remarks": ["1 of the 6 melts showed Bragg peaks at first, and ended amorphous only when cooled again, faster."]}, "run_times": ["r²SCAN+rVV10 relaxation, perturbation theory with a field and Allen–Feldman sums in our DFT code, 6 runs (96 to 101 atoms): 587 to 795 s each on 16 vCPUs (AMD EPYC)."]}